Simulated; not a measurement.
{"formula": "HfV4Ru5", "space_group": "P4/mmm", "property": "electric field gradients and quadrupole couplings", "method": {"name": "r²SCAN", "program": "dft", "known_error": "In our tests on 74 crystals, none a known magnet or with a U, 83 quadrupole couplings lay typically 10% from the measured ones, but small ones can be far off, and in four salts with nearly degenerate d orbitals Fe's Mössbauer splittings were mostly 1.6 to 3 times too large."}, "notes": ["The gradients are for atoms at rest. Vzz is the tensor's principal value of largest size. A coupling is the size of eQVzz/h, for the isotope's tabulated quadrupole moment Q (Stone, IAEA, INDC(NDS)-0833, 2021). A site's number counts its element's sites in the structure's order.", "Spin–orbit coupling is left out, which can move the gradients at and beside Hf. In our tests it moved some heavy elements' by next to nothing, and Bi's in Bi₂Se₃ by over half.", "The gradients are those of the magnetic state, whose order, uneven filling of the orbitals or slight distortion can give a site a gradient or an asymmetry that the structure's symmetry forbids. Where it makes a site's atoms differ, the largest is given. An NQR line leaves out the hyperfine field of that order, which would split it.", "The remaining notes are on the crystal's structure and ground state.", "r²SCAN can give a metal moments that are too large, or that the real one lacks, and can choose the wrong order."], "caution": "Some of these results are doubtful; see the notes after them.", "values": {"sites": {"Hf": {"Vzz_1e21_V_per_m2": -15.0, "asymmetry": 0.0, "isotope": "177Hf", "quadrupole_coupling_size_MHz": 1218, "highest_NQR_line_MHz": 261}, "V1": {"Vzz_1e21_V_per_m2": 1.04, "asymmetry": 0.0, "Vzz_axis": "along c", "isotope": "51V", "quadrupole_coupling_size_MHz": 1.31, "highest_NQR_line_MHz": 0.28}, "V2": {"Vzz_1e21_V_per_m2": 0.21, "asymmetry": 0.0, "Vzz_axis": "along c", "isotope": "51V", "quadrupole_coupling_size_MHz": 0.261, "highest_NQR_line_MHz": 0.056}, "Ru1": {"Vzz_1e21_V_per_m2": 0.53, "asymmetry": 0.0, "isotope": "101Ru", "quadrupole_coupling_size_MHz": 5.92, "highest_NQR_line_MHz": 1.78}, "Ru2": {"Vzz_1e21_V_per_m2": -4.53, "asymmetry": 0.0, "isotope": "101Ru", "quadrupole_coupling_size_MHz": 50.4, "highest_NQR_line_MHz": 15.1}, "Ru3": {"Vzz_1e21_V_per_m2": -0.46, "asymmetry": 0.0, "isotope": "101Ru", "quadrupole_coupling_size_MHz": 5.09, "highest_NQR_line_MHz": 1.53}}}, "structure": {"cell": {"a": 2.979, "c": 15.917}, "sites": [["Hf", "1a", 0, 0, 0], ["V", "2g", 0, 0, 0.2117], ["V", "2g", 0, 0, 0.4044], ["Ru", "1d", 0.5, 0.5, 0.5], ["Ru", "2h", 0.5, 0.5, 0.127], ["Ru", "2h", 0.5, 0.5, 0.3124]], "relaxed_in": "r²SCAN", "starting_structure": "a calculated one from the Alexandria database"}, "ground_state": {"method": "r²SCAN", "program": "dft", "energy_above_hull_meV_per_atom": 68, "magnetic_order": "antiferromagnetic", "kind_of_order_is_decided_in_this_method": false}, "notes_on_the_results": {"notes": ["By Löwdin's projections, V1's d orbitals hold 3.81 electrons, and dxy + dx²−y² − (dxz + dyz)/2 − dz² is +0.08, with z along the axis of Vzz; V2's d orbitals hold 3.81 electrons, and dxy + dx²−y² − (dxz + dyz)/2 − dz² is 0.00, with z along the axis of Vzz. These counts move charge from anions to cations, so they compare only between sites with like neighbours, and to about 0.03 electron. A positive imbalance makes Vzz more positive, but uneven p orbitals, which aren't counted, often outweigh it.", "At Hf, Ru1, Ru2 and Ru3, a coarser mesh of k-points may change the gradient by up to a quarter, or by 0.04 × 10²¹ V/m² where it is small.", "The remaining notes are on the crystal's structure and ground state.", "The magnetic order is undecided, since the lowest states are too close to rank with confidence."]}, "run_times": {"this_property": ["r²SCAN single point with electric field gradients, 2 runs (20 atoms, spin-polarised): 68 s (648 k-points) and 85 s (324 k-points) on 16 vCPUs (AMD EPYC).", "r²SCAN single point (20 atoms, 338 k-points, spin-polarised): 91 s on 16 vCPUs (AMD EPYC).", "Together these used 65 vCPU-minutes."]}}